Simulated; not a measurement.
{"material": "amorphous Nb₅₈Si₃₅Ti₇ oxide", "nominal_atomic_percent": {"Nb": 17.63, "O": 69.6, "Si": 10.64, "Ti": 2.13}, "how_its_cells_were_made": "The learned potential PET-MAD-S 1.6 cooled 6 melts of about 102 atoms (starting temperature 3900 to 4500 K) at 85 to 99 K/ps, with its pressure corrected to DFT's, to 45% of their starting temperature, and then to 300 K in a few ps. VASP, in r²SCAN+rVV10 without spin, then relaxed each glass's atoms and volume at 0 K. Springs kept the hot anions from pairing. So fast a quench leaves more disorder than a real glass has, and the composition may really crystallise or unmix.", "cell": "Number 5 of 6. One cell's values scatter about the glass's.", "atoms_in_the_cell": {"Nb": 18, "O": 71, "Si": 10, "Ti": 3}, "structure": {"method": "A learned potential's quench, last relaxed in r²SCAN+rVV10 by our DFT code.", "cubic_cell_side_angstrom": 11.435, "positions_angstrom": {"Nb": [[7.78, 3.91, 2.64], [3.68, 1.62, 5.95], [2.12, 7.28, 2.84], [1.57, 3.91, 4.05], [4.09, 2.56, 8.69], [10.97, 3.13, 1.0], [8.58, 4.42, 7.88], [2.95, 1.81, 0.3], [9.39, 10.95, 5.11], [7.95, 7.8, 9.2], [11.38, 8.85, 7.34], [4.86, 2.81, 2.61], [6.93, 10.94, 7.07], [11.12, 5.78, 10.21], [9.55, 1.7, 9.99], [5.71, 6.5, 2.51], [3.24, 10.91, 3.23], [10.47, 9.48, 10.29]], "O": [[7.76, 3.14, 4.38], [8.84, 5.23, 6.06], [6.81, 11.17, 8.98], [2.5, 7.35, 1.18], [5.1, 6.76, 0.78], [4.11, 8.31, 6.4], [7.75, 0.71, 5.52], [5.64, 4.61, 2.81], [6.82, 8.81, 7.92], [10.35, 1.07, 4.73], [6.23, 9.76, 5.7], [6.81, 8.04, 2.87], [10.38, 1.31, 1.64], [3.81, 11.36, 4.91], [7.57, 4.32, 9.55], [9.97, 11.28, 9.84], [2.65, 2.25, 9.97], [0.44, 9.73, 8.89], [0.29, 2.87, 3.18], [10.64, 9.7, 5.82], [11.28, 7.58, 10.36], [8.19, 10.04, 3.97], [7.24, 3.34, 7.03], [2.15, 2.26, 5.17], [0.32, 6.96, 7.16], [3.86, 1.14, 2.36], [2.73, 5.94, 7.54], [7.36, 4.89, 0.89], [5.78, 11.26, 0.04], [8.02, 6.32, 8.15], [6.54, 6.65, 5.67], [4.26, 3.06, 0.77], [1.51, 5.41, 9.74], [9.34, 2.49, 8.37], [8.78, 10.71, 7.01], [1.69, 9.3, 6.55], [9.71, 8.51, 8.37], [7.83, 1.35, 10.79], [1.52, 0.04, 2.91], [5.14, 2.27, 4.56], [1.11, 4.71, 5.77], [3.94, 4.36, 9.25], [11.03, 9.74, 0.66], [6.35, 7.39, 10.12], [2.83, 9.06, 4.05], [11.4, 4.91, 0.47], [3.16, 11.33, 0.03], [5.69, 0.95, 6.8], [11.21, 2.21, 10.71], [7.69, 5.68, 3.57], [10.31, 4.92, 8.68], [8.75, 7.64, 4.74], [9.08, 6.12, 10.68], [2.12, 7.05, 5.27], [4.16, 6.88, 3.33], [9.29, 3.47, 11.2], [4.48, 9.05, 10.92], [9.38, 8.41, 2.26], [4.32, 3.2, 6.9], [9.55, 3.78, 2.25], [3.16, 1.15, 7.69], [4.33, 9.98, 1.94], [1.46, 2.47, 1.08], [3.77, 6.86, 9.81], [0.52, 8.35, 2.79], [3.26, 3.77, 3.34], [6.64, 2.4, 2.13], [8.73, 8.87, 10.65], [1.34, 5.56, 3.12], [10.57, 10.54, 3.21], [5.43, 1.8, 9.75]], "Si": [[2.73, 8.54, 5.61], [4.45, 10.39, 0.36], [2.97, 5.65, 9.12], [4.88, 7.5, 10.78], [10.77, 9.26, 2.2], [8.26, 8.51, 3.43], [6.48, 0.65, 10.27], [8.02, 6.22, 5.09], [1.52, 6.09, 6.48], [8.24, 4.75, 10.98]], "Ti": [[5.9, 8.18, 6.44], [6.78, 2.28, 5.64], [11.26, 0.9, 3.11]]}}, "density": {"method": "The volume that VASP's r²SCAN+rVV10 gave after the learned potential's quench.", "known_error": "It was 4% from the measured density (root mean square) in 45 oxide glasses and dense films.", "g_per_cm3": 3.59}, "thermal_conductivity": {"method": "Calculated by the harmonic theory of Allen and Feldman, in r²SCAN+rVV10 without spin, by our plane-wave PAW DFT code. That relaxed the cell's atoms again at its volume, to 0.003 eV/Å, and found its force constants by perturbation theory, at 500 eV and Γ. They were interpolated to 4×4×4 wavevectors, with the long-ranged forces of the Born charges. A mode's diffusivity sums its couplings to the others by the heat flux, and we gave that sum's delta function a Gaussian's standard deviation of 1.2 meV, which is four spacings of the lower half of the modes. The modes have Bose–Einstein statistics, and the structure is frozen at every temperature. Anharmonicity, the long free paths of sound waves, any electrons' heat and a film's interfaces are left out.", "known_error": "It usually reads low, and it failed its check on films. For about 55 bulk oxide glasses at room temperature, it gave a median 0.8 of the measured value, and 0.65 to 1.1 for eight in ten. About a quarter of those were measured as diffusivities, which we multiplied by our own heat capacities. For 19 oxide and nitride films the median was 0.8 too, but that range was 0.5 to 1.6, and it predicted the changes between one laboratory's films no better than assuming none. In–Zn and In–Ga–Zn oxides read 0.45 to 0.75, and no oxide of Hf or Zr could be checked. Other temperatures are nearly unchecked, and the cold values can be much lower still, as Si₃N₄'s was at 100 K.", "at_300_k_w_per_m_k": 0.796, "along_x_y_and_z_at_300_k_w_per_m_k": [0.75, 0.836, 0.802], "by_temperature_w_per_m_k": {"100 K": 0.422, "150 K": 0.565, "200 K": 0.665, "250 K": 0.739, "300 K": 0.796, "400 K": 0.874, "500 K": 0.921, "600 K": 0.951}}, "dielectric_response": {"method": "Perturbation theory in r²SCAN+rVV10 by our DFT code, on a shifted 2×2×2 mesh, with the ions' part from the harmonic modes at Γ. One soft mode can dominate that part in a cell.", "known_error": "These weren't themselves checked against measurements. In 356 oxide cells both constants were a median 2% above those of a method in VASP, whose static constant erred by about 25% against measured oxides. That one was 1.6 to 1.8 times too high for five of nine films with much La or Zr, and only 0.4 to 0.6 of the four highest measured constants, those of Nb₂O₅, SrTa₂O₆, LaLuO₃ and a bismuth borate.", "electronic_dielectric_constant": 3.71, "static_dielectric_constant": 16.4, "mean_born_charges_e": {"Nb": 5.88, "O": -2.25, "Si": 3.96, "Ti": 4.81}}, "run_times": ["r²SCAN+rVV10 relaxation, perturbation theory with a field and Allen–Feldman sums in our DFT code (102 atoms): 596 s on 16 vCPUs (AMD EPYC)."]}